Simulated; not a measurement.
{"formula": "Sr2Sn", "space_group": "Pnma", "property": "infrared spectrum", "method": {"name": "r²SCAN, from the harmonic vibrations at Γ and the Born charges", "program": "dft", "known_error": "In our tests of r²SCAN on 200 measured infrared and Raman lines of 41 crystals, half of the frequencies were within 1.6% and nine in ten within 7%, soft ones worst, but no intensity was compared with a measurement."}, "notes": ["By symmetry, the optical modes are 6Ag + 3B1g + 6B2g + 3B3g, seen in Raman spectra alone; 5B1u + 2B2u + 5B3u, seen in infrared spectra alone; and 3Au, seen in neither.", "The lines are at their harmonic, transverse frequencies. Stability away from Γ wasn't calculated. Intensities are areas, averaged over directions and for a mole of the formula as it's written. A relative one has the largest as 100, and is null where symmetry forbids the line. Brackets give the direction of the field that is absorbed. Only the main shares of the kinetic energy are given.", "The values leave out spin–orbit coupling."], "caution": "The crystal's structure or ground state is in some doubt; see the notes after the results.", "values": {"infrared_active_lines": 12, "strongest_line_cm-1": 87, "its_intensity_km_per_mol": 149, "total_intensity_km_per_mol": 616, "highest_polar_longitudinal_frequency_cm-1": 148, "lines": [{"frequency_cm-1": 48, "symmetry": "Au", "relative_intensity": null, "raman_active": false, "kinetic_energy": "Sn 54%, Sr 46%"}, {"frequency_cm-1": 52, "symmetry": "B1u (∥ c)", "relative_intensity": 7, "raman_active": false, "kinetic_energy": "Sr 62%, Sn 38%"}, {"frequency_cm-1": 57, "symmetry": "Ag", "relative_intensity": null, "raman_active": true, "kinetic_energy": "Sr 52%, Sn 48%"}, {"frequency_cm-1": 60, "symmetry": "B3u (∥ a)", "relative_intensity": 14, "raman_active": false, "kinetic_energy": "Sr 79%, Sn 21%"}, {"frequency_cm-1": 63, "symmetry": "B1g", "relative_intensity": null, "raman_active": true, "kinetic_energy": "Sr 73%, Sn 27%"}, {"frequency_cm-1": 66, "symmetry": "B3g", "relative_intensity": null, "raman_active": true, "kinetic_energy": "Sn 62%, Sr 38%"}, {"frequency_cm-1": 68, "symmetry": "Ag", "relative_intensity": null, "raman_active": true, "kinetic_energy": "Sr 93%"}, {"frequency_cm-1": 76, "symmetry": "B2g", "relative_intensity": null, "raman_active": true, "kinetic_energy": "Sr 81%, Sn 19%"}, {"frequency_cm-1": 78, "symmetry": "Ag", "relative_intensity": null, "raman_active": true, "kinetic_energy": "Sr 51%, Sn 49%"}, {"frequency_cm-1": 79, "symmetry": "Au", "relative_intensity": null, "raman_active": false, "kinetic_energy": "Sr 87%"}, {"frequency_cm-1": 83, "symmetry": "B3g", "relative_intensity": null, "raman_active": true, "kinetic_energy": "Sr 87%"}, {"frequency_cm-1": 83, "symmetry": "B1g", "relative_intensity": null, "raman_active": true, "kinetic_energy": "Sn 57%, Sr 43%"}, {"frequency_cm-1": 86, "symmetry": "B2g", "relative_intensity": null, "raman_active": true, "kinetic_energy": "Sn 53%, Sr 47%"}, {"frequency_cm-1": 87, "symmetry": "Ag", "relative_intensity": null, "raman_active": true, "kinetic_energy": "Sn 53%, Sr 47%"}, {"frequency_cm-1": 87, "symmetry": "B2u (∥ b)", "relative_intensity": 100, "raman_active": false, "kinetic_energy": "Sr 67%, Sn 33%"}, {"frequency_cm-1": 88, "symmetry": "B1u (∥ c)", "relative_intensity": 23, "raman_active": false, "kinetic_energy": "Sn 52%, Sr 48%"}, {"frequency_cm-1": 89, "symmetry": "B3u (∥ a)", "relative_intensity": 64, "raman_active": false, "kinetic_energy": "Sr 72%, Sn 28%"}, {"frequency_cm-1": 92, "symmetry": "B2g", "relative_intensity": null, "raman_active": true, "kinetic_energy": "Sr 73%, Sn 27%"}, {"frequency_cm-1": 98, "symmetry": "B3u (∥ a)", "relative_intensity": 43, "raman_active": false, "kinetic_energy": "Sr 61%, Sn 39%"}, {"frequency_cm-1": 101, "symmetry": "B1u (∥ c)", "relative_intensity": 56, "raman_active": false, "kinetic_energy": "Sr 61%, Sn 39%"}, {"frequency_cm-1": 105, "symmetry": "B2g", "relative_intensity": null, "raman_active": true, "kinetic_energy": "Sr 58%, Sn 42%"}, {"frequency_cm-1": 110, "symmetry": "B2g", "relative_intensity": null, "raman_active": true, "kinetic_energy": "Sr 56%, Sn 44%"}, {"frequency_cm-1": 115, "symmetry": "B3u (∥ a)", "relative_intensity": 11, "raman_active": false, "kinetic_energy": "Sr 52%, Sn 48%"}, {"frequency_cm-1": 119, "symmetry": "Ag", "relative_intensity": null, "raman_active": true, "kinetic_energy": "Sr 97%"}, {"frequency_cm-1": 125, "symmetry": "B1u (∥ c)", "relative_intensity": 0, "raman_active": false, "kinetic_energy": "Sr 100%"}, {"frequency_cm-1": 127, "symmetry": "Au", "relative_intensity": null, "raman_active": false, "kinetic_energy": "Sr 68%, Sn 32%"}, {"frequency_cm-1": 127, "symmetry": "B2u (∥ b)", "relative_intensity": 43, "raman_active": false, "kinetic_energy": "Sr 73%, Sn 27%"}, {"frequency_cm-1": 127, "symmetry": "B3u (∥ a)", "relative_intensity": 2, "raman_active": false, "kinetic_energy": "Sr 76%, Sn 24%"}, {"frequency_cm-1": 131, "symmetry": "B3g", "relative_intensity": null, "raman_active": true, "kinetic_energy": "Sr 75%, Sn 25%"}, {"frequency_cm-1": 134, "symmetry": "Ag", "relative_intensity": null, "raman_active": true, "kinetic_energy": "Sr 61%, Sn 39%"}, {"frequency_cm-1": 135, "symmetry": "B1u (∥ c)", "relative_intensity": 49, "raman_active": false, "kinetic_energy": "Sr 69%, Sn 31%"}, {"frequency_cm-1": 138, "symmetry": "B1g", "relative_intensity": null, "raman_active": true, "kinetic_energy": "Sr 84%, Sn 16%"}, {"frequency_cm-1": 140, "symmetry": "B2g", "relative_intensity": null, "raman_active": true, "kinetic_energy": "Sr 85%, Sn 15%"}]}, "structure": {"cell": {"a": 8.462, "b": 5.377, "c": 10.102}, "sites": [["Sr", "4c", 0.0205, 0.25, 0.1793], ["Sr", "4c", 0.1544, 0.25, 0.5745], ["Sn", "4c", 0.2518, 0.25, 0.8941]], "relaxed_in": "r²SCAN", "starting_structure": "a measured one from the Crystallography Open Database"}, "ground_state": {"method": "r²SCAN", "program": "dft", "energy_above_hull_meV_per_atom": 0, "magnetic_order": "none"}, "notes_on_the_results": {"notes": ["The Born charges, as means over directions and each element's atoms, are 1.92 for Sr and −3.83 for Sn.", "The remaining notes are on the crystal's structure and ground state.", "Learned potentials relaxed some other structures of this formula and put them higher, and DFT didn't calculate them, so one may still be lower.", "At its size, the gap in r²SCAN is typically 20 to 40% too narrow, by our tests, and can be under half the real one."]}, "run_times": {"this_property": ["r²SCAN DFPT Γ-point phonons, permittivity and Born charges with their ground state (12 atoms, 90 k-points, further k-points of its own for the field's response): 2.5 min on 16 vCPUs (AMD EPYC)."]}}